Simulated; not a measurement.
{"formula": "Na2SrV2O7", "space_group": "R32", "property": "Bader charges", "method": {"name": "r²SCAN, with Bader's analysis of the density", "program": "our DFT code", "known_error": "In our tests on over 100 crystals, our DFT code's and VASP's mean charges of an element differed by 0.01 e in the median, and by about 0.3 e at most, in perchlorates, where our DFT code's match a calculation with all the electrons."}, "notes": ["A Bader charge is not an oxidation state: in a salt it's usually smaller, and in an alloy it also counts how the atoms share the space.", "Our own script averages the atoms' charges, and gives any maximum of the density on a bond between two like atoms of a non-metal or metalloid to those atoms.", "The remaining notes are on the crystal's structure and ground state.", "In a chromate or an alkali metal's vanadate, the gap in r²SCAN can be too wide, as four were by 15 to 23% in our tests."], "structure": {"cell": {"a": 5.752, "c": 23.13}, "sites": [["Na", "6c", 0, 0, 0.248], ["Sr", "3a", 0, 0, 0], ["V", "6c", 0, 0, 0.4228], ["O", "3b", 0, 0, 0.5], ["O", "18f", 0.0249, 0.2894, 0.6006]], "relaxed_in": "r²SCAN", "starting_structure": "a calculated one from the Alexandria database"}, "values": {"mean_charges_e": {"Na": 0.9, "Sr": 1.69, "V": 2.25, "O": -1.14}, "mean_basin_volumes_Å3": {"Na": 9.9, "Sr": 18.3, "V": 7.8, "O": 20.3}}, "ground_state": {"method": "r²SCAN", "program": "our DFT code", "energy_above_hull_meV_per_atom": 71, "magnetic_order": "none"}, "notes_on_the_results": {"notes": ["The basins leave out 11% of the cell, where the density is under 0.001 electrons per bohr³."]}, "run_times": {"this_property": ["Our DFT code, r²SCAN single point with Bader charges (12 atoms, 196 k-points): 29 s on 4 vCPUs (Intel Xeon)."]}}